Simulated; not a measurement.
{"what": "The passage of one Sb atom through monolayer 1H-WS₂ with two neighbouring S vacancies in the upper face.", "series": ["Metals through monolayer 1H-WS₂ with two neighbouring S vacancies in the upper face (the metal changes)", "Sb through openings in monolayer 1H-WS₂ (the opening changes)"], "method": "Plane-wave PAW DFT in our DFT code, with a smooth cutoff about 330 eV, Gaussian smearing of 0.01 eV, a dipole correction and a search for lower electronic states at each minimum and top. Structures, and every value that names no other method, are from r²SCAN+rVV10 on Γ alone, at its own lattice constant. The values of HSE06+rVV10, rev-vdW-DF2, RPBE are single points at those structures, and not their own minima or saddles. HSE06's rVV10 has our DFT code's own fitted damping. RPBE has no dispersion. Each value under energies includes the change that r²SCAN+rVV10 gave on a Γ-centred 3×3 k-mesh. The periodic cell is neutral, with one guest, and the sheet free-standing, with no substrate, metal film or field. Energies are static, with no zero-point or thermal terms, and with collinear spin and no spin–orbit coupling.", "search": "The learned potential PET-MAD-S 1.6 proposed the structures: it dropped the atom on up to ten spots of each face (or of one, where they're alike) and put it at 16 random places in the sheet, all within 2.3 Å of the defect's middle, and relaxed 14 ways through, of which 2 had their minima relaxed in DFT. The minima and tops given here were then relaxed in r²SCAN+rVV10, with every atom free and the cell fixed, the tops by a climbing elastic band. The atom was also dropped into the widest channel in r²SCAN+rVV10 itself. The path is the lowest over all those hops, which may be joined through copies by symmetry. Hops that looked far lower than the highest weren't climbed. No path was tried on which the atom stays behind in place of one of the sheet's, so a lower route may exist.", "lab_check": "The barriers are unchecked, as we found no measured one for a metal's passage through a known opening. Against related measurements, mostly on supported sheets or bulk crystals, r²SCAN+rVV10 missed two of our marks. Taking a top under the free atom's energy plus 0.3 eV as passable, it gave 4 of 5 reported outcomes (3 of them inferred with DFT's help), but not the only one that was blocked, Au at bilayer silica. For K on graphene it gave a binding 46% (0.46 eV) stronger, and a height just over 7% lower, than those on graphite, against marks of 25% and 7%. It met our marks on 6 bond lengths in graphene's holes (1.2% off on average; 4 are EXAFS fits of N-doped carbon powders) and on adatoms' sites and magnetism (5 of 6 right, but not Co's site).", "known_errors": "The search can miss a lower path or minimum. A second one, with other random starts and twice the effort, moved 5 of 58 random cases' barriers by over 0.1 eV: one down by 0.4 eV (53%), and four up by 8 to 14%. Another learned potential led DFT to a barrier over 0.1 eV lower in 2 of 27 (by 4 to 5%), and to such a deeper minimum in 1 of 28 (by 7% of its binding). Cells about twice as large moved 10 barriers by 0.05 eV on average (1.5% of their mean, but 45% of the smallest), and their binding energies by up to 7%, though the cases that depend most on the k-mesh weren't among them. In 4 cases VASP, on the same structures, differed by up to 0.02 eV in the barrier (at most 8%) and up to 0.13 eV in the binding energy (29% of that one).", "definitions": "A minimum counts if the guest has pulled none of the sheet's atoms from its place and lies within 3.1 Å of the defect's axis, or else only where no other was found. A landing is the lowest such one that an atom dropped from that side relaxed into, which can lie within the sheet, or at which the proposed paths stopped at over 2.1 Å from the middle on that side, if the way from there has the same top. A barrier is the path's top over that landing, so it leaves out the energy to get away again afterwards. The binding energy is the free atom's and the empty sheet's, less that of the deepest minimum that counts, which needn't lie on the path. A height is over the sheet's middle plane, as that lies about the atom. The solid metal is rhombohedral Sb.", "empty_sheet": {"cell": "W27S52", "unstrained_lattice_constant_A": 3.17, "faces_are_alike": false, "widest_straight_channel_radius_to_the_nuclei_A": 1.66, "cell_moment_muB": {"r²SCAN+rVV10": 0.0, "HSE06+rVV10": 0.0, "rev-vdW-DF2": 0.0, "RPBE": 0.0}, "highest_filled_and_lowest_empty_level_from_the_upper_vacuum_eV": {"r²SCAN+rVV10": [-5.89, -4.6], "HSE06+rVV10": [-6.15, -4.44]}, "about": "This is the lowest form that was found from starts near the plain cut. One whose atoms have hopped to other sites could be lower.", "largest_move_as_the_opening_relaxed_A": 0.27}, "free_atom_moment_muB": {"r²SCAN+rVV10": 3.0, "HSE06+rVV10": 3.0, "rev-vdW-DF2": 3.0, "RPBE": 3.0}, "energies": {"barrier_from_above_eV": {"r²SCAN+rVV10": 7.08, "HSE06+rVV10": 7.2, "rev-vdW-DF2": 6.92, "RPBE": 6.83}, "barrier_from_below_eV": {"r²SCAN+rVV10": 4.3, "HSE06+rVV10": 4.0, "rev-vdW-DF2": 4.23, "RPBE": 4.5}, "binding_energy_eV": {"r²SCAN+rVV10": 3.13, "HSE06+rVV10": 3.57, "rev-vdW-DF2": 3.23, "RPBE": 2.21}, "top_over_the_free_atom_eV": {"r²SCAN+rVV10": 3.95, "HSE06+rVV10": 3.63, "rev-vdW-DF2": 3.69, "RPBE": 4.62}, "deepest_minimum_over_the_solid_metal_eV": {"r²SCAN+rVV10": -0.34}, "top_over_the_solid_metal_eV": {"r²SCAN+rVV10": 6.74}, "deepest_minimum_over_an_adatom_on_the_perfect_sheet_eV": {"r²SCAN+rVV10": -2.9, "HSE06+rVV10": -3.29, "rev-vdW-DF2": -2.94, "RPBE": -2.3}, "top_over_an_adatom_on_the_perfect_sheet_eV": {"r²SCAN+rVV10": 4.19, "HSE06+rVV10": 3.91, "rev-vdW-DF2": 3.97, "RPBE": 4.53}}, "agreement": {"barrier_from_above": "The 4 functionals span 0.37 eV (5% of r²SCAN+rVV10's value), and agree on the sign.", "binding_energy": "The 4 functionals span 1.36 eV (43% of r²SCAN+rVV10's value), and agree on the sign.", "top_over_the_free_atom": "The 4 functionals span 0.99 eV (25% of r²SCAN+rVV10's value), and agree on the sign."}, "rates": {"about": "log₁₀ of the passages a second of an atom at the upper landing, by Arrhenius's law with an assumed, and not calculated, attempt frequency of 10¹³ per second. It leaves out getting away on the far side, and the atom's leaving by easier ways.", "at_100_C": {"r²SCAN+rVV10": -82.6, "HSE06+rVV10": -84.2, "rev-vdW-DF2": -80.5, "RPBE": -79.2, "spread_in_decades": 5.0}, "at_400_C": {"r²SCAN+rVV10": -40.0, "HSE06+rVV10": -40.9, "rev-vdW-DF2": -38.8, "RPBE": -38.1, "spread_in_decades": 2.8}}, "landing_from_above": {"height_A": 2.08, "nearest_neighbours_A": {"W": [2.73, 2.79, 2.87]}, "guest_hirshfeld_moment_muB": 0.21, "guest_bader_charge_e": 0.09, "largest_move_of_a_sheet_atom_A": 0.22, "cell_moment_muB": {"r²SCAN+rVV10": 1.0, "HSE06+rVV10": 1.0, "rev-vdW-DF2": 1.0, "RPBE": 1.0}, "highest_filled_and_lowest_empty_level_from_the_upper_vacuum_eV": {"r²SCAN+rVV10": [-5.79, -5.43], "HSE06+rVV10": [-6.04, -5.35]}}, "landing_from_below": {"height_A": -4.0, "nearest_neighbours_A": {"S": [2.43]}, "guest_hirshfeld_moment_muB": 1.25, "guest_bader_charge_e": 0.34, "largest_move_of_a_sheet_atom_A": 0.06, "cell_moment_muB": {"r²SCAN+rVV10": 1.0, "HSE06+rVV10": 1.0, "rev-vdW-DF2": 1.0, "RPBE": 1.0}, "highest_filled_and_lowest_empty_level_from_the_upper_vacuum_eV": {"r²SCAN+rVV10": [-5.06, -4.62], "HSE06+rVV10": [-5.21, -4.54]}}, "top_of_the_path": {"height_A": -1.28, "nearest_neighbours_A": {"S": [2.35, 2.39], "W": [2.56, 2.86, 3.06, 3.11]}, "guest_hirshfeld_moment_muB": 0.15, "guest_bader_charge_e": 0.75, "sheet_bonds_opened": ["S–W from 2.37 to 4.30 Å", "S–W from 2.38 to 3.95 Å"], "sheet_bonds_made": ["S–W from 3.72 to 2.58 Å"], "largest_move_of_a_sheet_atom_A": 1.16, "cell_moment_muB": {"r²SCAN+rVV10": 1.0, "HSE06+rVV10": 1.0, "rev-vdW-DF2": 1.0, "RPBE": 1.0}, "highest_filled_and_lowest_empty_level_from_the_upper_vacuum_eV": {"r²SCAN+rVV10": [-5.06, -4.53], "HSE06+rVV10": [-5.27, -4.42]}, "energy_of_bending_the_sheet_alone_eV": 7.56}, "path": {"about": "From above to below, in r²SCAN+rVV10, without the finer mesh. Energies count from the landing from above, and the images' include the smearing's entropy.", "steps": [{"minimum_eV": 0.0, "height_A": 2.08, "nearest_neighbours_A": {"W": [2.73, 2.79, 2.87]}}, {"hop": "climbed", "top_eV": 7.05, "images_height_A": [2.08, 1.52, 0.48, -0.51, -1.28, -2.48, -3.23, -4.02, -4.0], "images_eV": [0.0, 4.01, 6.09, 6.52, 7.05, 5.93, 4.62, 3.84, 2.79], "images_cell_moment_muB": [1.0, 3.0, 1.0, 1.0, 1.0, 1.0, 1.0, 1.0, 1.0]}, {"minimum_eV": 2.79, "height_A": -4.0, "nearest_neighbours_A": {"S": [2.43]}}], "crosses_this_far_from_the_axis_A": 1.1, "higher_paths_tops_eV": [7.47]}, "structures": {"about": "Cartesian positions in Å, from r²SCAN+rVV10, of the guest and of 24 of the sheet's atoms about its way.", "cell": [[14.265, 8.236, 0.0], [-14.265, 8.236, 0.0], [0.0, 0.0, 17.0]], "empty": ["W 2.26 -0.50 -0.12", "S 3.82 -1.36 1.51", "S 3.96 -1.36 -1.60", "S -3.84 1.38 1.53", "S -3.96 1.39 -1.59", "W -0.72 -0.42 -0.20", "S 0.77 -1.39 -1.75", "W -2.30 2.25 -0.09", "S -0.82 1.36 -1.75", "S -2.33 4.03 1.52", "S -2.40 4.11 -1.60", "W 0.70 2.21 -0.12", "S 2.15 1.24 1.50", "S 2.37 1.37 -1.62", "W -0.79 5.00 -0.03", "S 0.73 3.99 1.51", "S 0.80 4.10 -1.60", "W -2.32 -3.15 -0.02", "S -0.73 -4.01 1.53", "S -0.77 -4.12 -1.59", "W 0.80 -3.12 -0.10", "W -3.89 -0.43 -0.02", "S -2.17 -1.25 1.49", "S -2.35 -1.36 -1.65"], "landing_from_above": ["Sb -0.67 1.16 2.07", "W 2.30 -0.50 -0.09", "S 3.85 -1.37 1.52", "S 3.95 -1.35 -1.60", "S -3.93 1.37 1.58", "S -3.94 1.38 -1.53", "W -0.70 -0.55 -0.06", "S 0.80 -1.38 -1.71", "W -2.34 2.30 0.03", "S -0.80 1.33 -1.55", "S -2.36 4.12 1.59", "S -2.38 4.11 -1.55", "W 0.78 2.27 -0.04", "S 2.33 1.30 1.52", "S 2.39 1.36 -1.60", "W -0.79 5.02 0.01", "S 0.79 4.09 1.56", "S 0.80 4.12 -1.57", "W -2.36 -3.20 -0.04", "S -0.75 -4.04 1.51", "S -0.77 -4.13 -1.61", "W 0.79 -3.13 -0.10", "W -3.94 -0.47 0.02", "S -2.30 -1.41 1.53", "S -2.38 -1.36 -1.59"], "landing_from_below": ["Sb -0.91 1.39 -4.12", "W 2.28 -0.48 -0.14", "S 3.82 -1.36 1.50", "S 3.96 -1.35 -1.61", "S -3.85 1.37 1.54", "S -3.97 1.39 -1.59", "W -0.75 -0.47 -0.18", "S 0.78 -1.39 -1.75", "W -2.34 2.25 -0.10", "S -0.82 1.35 -1.69", "S -2.33 4.03 1.52", "S -2.40 4.11 -1.60", "W 0.74 2.22 -0.12", "S 2.18 1.25 1.51", "S 2.39 1.38 -1.63", "W -0.79 4.99 -0.03", "S 0.74 3.99 1.51", "S 0.81 4.10 -1.60", "W -2.33 -3.15 -0.02", "S -0.73 -4.01 1.53", "S -0.77 -4.12 -1.59", "W 0.79 -3.11 -0.09", "W -3.89 -0.44 -0.02", "S -2.19 -1.27 1.51", "S -2.35 -1.36 -1.65"], "top_of_the_path": ["Sb -1.23 0.06 -1.47", "W 2.57 -0.53 -0.17", "S 3.93 -1.39 1.55", "S 4.16 -1.47 -1.66", "S -3.75 1.42 1.30", "S -4.12 1.42 -1.78", "W 0.10 -0.77 0.54", "S 1.00 -1.51 -1.60", "W -2.37 2.46 -0.43", "S -0.87 2.18 -2.43", "S -2.34 4.03 1.38", "S -2.50 4.39 -1.75", "W 0.55 2.33 -0.32", "S 1.68 1.05 1.46", "S 2.37 1.38 -1.66", "W -0.82 5.08 -0.12", "S 0.64 3.96 1.42", "S 0.86 4.25 -1.68", "W -2.33 -3.18 -0.05", "S -0.75 -4.04 1.56", "S -0.76 -4.18 -1.58", "W 0.85 -3.27 -0.06", "W -3.97 -0.43 -0.18", "S -2.20 -1.24 1.42", "S -2.81 -1.68 -1.97"]}, "run_times": ["relaxation with r²SCAN+rVV10 in our DFT code (3 atoms): 5 s on 8 vCPUs (AMD EPYC).", "starting structures, relaxed by the learned potential PET-MAD-S 1.6 (79 atoms): 59 s on 4 vCPUs (AMD EPYC).", "r²SCAN+rVV10 relaxations in our DFT code, with searches for lower electronic states, 26 runs (79 to 80 atoms): 67 to 578 s each on 16 vCPUs (AMD EPYC, Intel Xeon).", "a search for resting places and paths, by the learned potential PET-MAD-S 1.6 (80 atoms): 2,033 s on 8 vCPUs (AMD EPYC).", "r²SCAN+rVV10 climbing elastic band in our DFT code, with a search for lower electronic states at its top, 3 runs (80 atoms): 707 to 1,289 s each on 16 vCPUs (AMD EPYC, Intel Xeon).", "single points in our DFT code, with searches for lower electronic states, by r²SCAN+rVV10, rev-vdW-DF2, RPBE, 5 runs (1 to 80 atoms): 32 to 525 s each on 16 vCPUs (AMD EPYC, Intel Xeon).", "HSE06+rVV10 single point in our DFT code, started from r²SCAN+rVV10's, with searches for lower electronic states, 3 runs (80 atoms): 23 to 38 s each on one H100.", "single points in our DFT code, with searches for lower electronic states, by r²SCAN+rVV10 (79 atoms): 398 s on 16 vCPUs (Intel Xeon).", "HSE06+rVV10 single point in our DFT code, started from r²SCAN+rVV10's, with searches for lower electronic states, 2 runs (1 to 79 atoms): 19 to 23 s each on one H200.", "r²SCAN+rVV10 relaxation of the solid metal in our DFT code (2 atoms): 20 s on 8 vCPUs (AMD EPYC)."]}